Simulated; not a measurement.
{"formula": "Sc6Ni2Rh", "space_group": "Immm", "property": "electric field gradients and quadrupole couplings", "method": {"name": "r²SCAN", "program": "our DFT code", "known_error": "In our tests on 74 crystals, 83 quadrupole couplings of various elements lay typically 10% from the measured ones, and within 25% four times in five, though small ones can be far off."}, "notes": ["The gradients are for atoms at rest. Vzz is the tensor's principal value of largest size. A coupling is the size of eQVzz/h, for the isotope's tabulated quadrupole moment Q (Stone, IAEA, INDC(NDS)-0833, 2021). A site's number counts its element's sites in the structure's order."], "caution": "Some of these results are doubtful; see the notes after them.", "structure": {"cell": {"a": 8.586, "b": 8.763, "c": 9.031}, "sites": [["Sc", "8l", 0, 0.1736, 0.2013], ["Sc", "8m", 0.3218, 0, 0.2623], ["Sc", "8n", 0.3081, 0.258, 0], ["Ni", "4e", 0.1509, 0, 0], ["Ni", "4g", 0, 0.3742, 0], ["Rh", "2b", 0, 0.5, 0.5], ["Rh", "2c", 0.5, 0.5, 0]], "relaxed_in": "r²SCAN", "starting_structure": "a calculated one from the Alexandria database"}, "values": {"sites": {"Sc1": {"Vzz_1e21_V_per_m2": -1.77, "asymmetry": 0.42, "Vzz_axis": "at 22° to its shortest bond (to Ni)", "isotope": "45Sc", "quadrupole_coupling_size_MHz": 9.4, "highest_NQR_line_MHz": 1.98}, "Sc2": {"Vzz_1e21_V_per_m2": -2.46, "asymmetry": 0.68, "Vzz_axis": "towards a neighbouring Ni", "isotope": "45Sc", "quadrupole_coupling_size_MHz": 13.1, "highest_NQR_line_MHz": 2.67}, "Sc3": {"Vzz_1e21_V_per_m2": 1.98, "asymmetry": 0.48, "Vzz_axis": "along c", "isotope": "45Sc", "quadrupole_coupling_size_MHz": 10.5, "highest_NQR_line_MHz": 2.2}, "Ni1": {"Vzz_1e21_V_per_m2": 4.55, "asymmetry": 0.85, "isotope": "61Ni", "quadrupole_coupling_size_MHz": 17.8, "highest_NQR_line_MHz": 9.92}, "Ni2": {"Vzz_1e21_V_per_m2": 2.78, "asymmetry": 0.64, "isotope": "61Ni", "quadrupole_coupling_size_MHz": 10.9, "highest_NQR_line_MHz": 5.79}, "Rh1": {"Vzz_1e21_V_per_m2": -3.8, "asymmetry": 0.16}, "Rh2": {"Vzz_1e21_V_per_m2": -19.0, "asymmetry": 0.88}}}, "ground_state": {"method": "r²SCAN", "program": "our DFT code", "energy_above_hull_meV_per_atom": 10, "magnetic_order": "none"}, "notes_on_the_results": {"notes": ["The gradient at Ni1 and Ni2 is less sure than the known error says. In our repeats of gradients over 0.3 × 10²¹ V/m² that passed our other checks, our DFT code's and VASP's sizes differed by over a quarter at 17 of 48 sites of Ni and 12 of 44 of Ir, against 4% of all others.", "At Ni1, Ni2, Rh1 and Rh2, a coarser mesh of k-points may change the gradient by up to a quarter, or by 0.04 × 10²¹ V/m² where it is small.", "Where the asymmetry is near 1, Vzz's sign and axis say little."]}, "run_times": {"this_property": ["Our DFT code, r²SCAN single point with electric field gradients, 2 runs (18 atoms): 18 s (256 k-points) and 33 s (576 k-points) on 16 vCPUs (AMD EPYC)."]}}